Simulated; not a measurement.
{"material": "amorphous SiO₂/largely crystalline HfO₂ with an oxide layer of 50% Al and 50% Bi", "family": "dipole layers between amorphous silica and largely crystalline hafnia", "design": {"dopant": "Bi", "codopant": "Al", "share": 50}, "added_cations_1e14_per_cm2": {"Al": 3.63, "Bi": 3.63}, "method": "Learned potentials made this structure. NEP89 quenched the two films, and PET-MAD relaxed them, and then, with every mass set to 25 u, melted the middle of the stack at 5000 K, held it at 3200 K for 4.5 ps, cooled it to 1400 K in 9 ps and then to 100 K, and relaxed it. r²SCAN at 500 eV (PAW, Γ point, dipole correction) then relaxed it for up to 12 steps, towards 0.12 eV/Å. Atoms tagged 0 stayed where the potentials put them, and those tagged 2 moved as one body. The undoped stacks' and crystalline oxides' values were calculated beforehand in the DFT code, with the same PAW files. A threshold shift is the vacuum step of a blank, which is the same stack with a layer of HfO₂, less this stack's.", "check_against_measurements": "This method missed its check: for six elements, differences between mean shifts were 0.32 V off, where 0.25 was allowed and predicting no change gives 0.44. That supports a large change's direction, and not its size. The other quantities are unchecked. Measured with Al alone, in other stacks: +40 mV for each 10¹⁴/cm² (Suarez-Segovia et al., IEEE Electron Device Letters), and +0.12 V for 0.56 nm of its oxide (Zheng et al., IEEE Transactions on Electron Devices, 2022). No measured shift was compared for Bi.", "limits": "There is no silicon channel, gate metal or fixed charge, and the layer was put at the interface by hand. The potentials have no explicit long-range electrostatics. PET-MAD's energies favour large dipoles more than r²SCAN's do, so it probably exaggerates differences between layers. The slab's free faces can set its gap. The melt's height is fixed by an assumed volume for each oxide, which the added thickness mostly repeats.", "note": "This is one small glass. Its step scatters from glass to glass by 0.6 to 1.2 V, depending on the layer, so only the mean of many is a prediction. A state's shares are as the DFT code divides it among the atoms, and another division would give other shares.", "zero_of_the_shifts": "The blank only adds HfO₂ to HfO₂, which should shift nothing, yet its vacuum step lies 0.26 ± 0.05 V from that of the stack with no layer, for an unknown cause. So the zero of these shifts is unsure by about that much, and those from the blank were mostly more negative than the measured ones.", "threshold_shift_of_all_cells_V": {"mean": -0.333, "standard_error": 0.073, "cells": 126, "mean_from_the_stack_with_no_layer": -0.07}, "r2SCAN": {"vacuum_step_hafnia_less_silica_eV": -2.111, "slab_gap_eV": 3.351, "highest_filled_state_shares": {"O": 0.79, "Si": 0.04, "Hf": 0.0, "Bi": 0.16, "Al": 0.01}, "lowest_empty_state_shares": {"O": 0.41, "Si": 0.01, "Hf": 0.03, "Bi": 0.53, "Al": 0.02}, "threshold_shift_V": 0.561, "largest_force_left_eV_per_angstrom": 0.087, "dopants": {"Al": {"effective_coordination_number": 4.35, "oxygen_bond_angstrom": 1.818, "share_of_its_oxygens_on_Si": 0.31, "share_of_its_oxygens_on_Hf": 0.62}, "Bi": {"effective_coordination_number": 3.23, "oxygen_bond_angstrom": 2.158, "share_of_its_oxygens_on_Si": 0.46, "share_of_its_oxygens_on_Hf": 0.38}}, "Si_O_Si_bridges": 42, "oxygens_on_one_Si": 12, "O_O_bonds": 0}, "structure_from_the_learned_potentials": {"cell_angstrom": [10.5, 10.5, 29.0], "elements": "O O Si O O O O O O O Si O O O Si Si O O Si Si O O Si Si O O Si O Si Si O Si Si Si Si Si O Si Si O Si O Si O O O O O Si O O O O O O Si O O O O O O O Si O O Si O O O O O Hf O O Hf O O O O O Hf Hf Hf O Hf O O O O Hf O O O Hf O O Hf Hf O O O O O O O Hf O O O Hf Hf Hf O O O O O O O O Hf O O O Hf Hf Hf O Hf O Hf O O Hf O O O O Hf Hf Hf O O Bi Al O Al O Bi O O Bi O O O Al O O O Bi Al O O", "tags": "01011101001011010000100101111100011100000000010100001111011111011111100021121221221111222221221111221121121221112112212122112112122221121122122111111111111111111111", "positions_angstrom": [[8.918, 8.432, 8.32], [3.573, 0.114, 12.298], [9.775, 1.052, 7.087], [8.069, 10.146, 10.063], [0.322, 9.706, 9.994], [5.745, 0.475, 10.962], [4.837, 8.443, 7.918], [9.328, 6.702, 14.481], [6.283, 1.078, 8.534], [0.777, 1.049, 6.499], [5.338, 7.536, 13.084], [5.702, 6.305, 5.49], [7.041, 10.427, 18.192], [4.876, 6.52, 9.903], [7.134, 6.383, 6.362], [2.606, 10.474, 13.601], [3.78, 4.45, 5.235], [2.109, 9.531, 5.374], [1.842, 8.138, 6.216], [5.511, 2.351, 7.888], [5.69, 1.699, 16.525], [2.535, 3.349, 7.189], [4.111, 5.93, 5.886], [7.899, 3.83, 10.342], [6.579, 3.515, 7.666], [0.259, 1.451, 11.266], [0.61, 0.845, 9.812], [3.867, 4.692, 11.61], [8.963, 0.896, 14.636], [9.278, 9.071, 9.786], [4.159, 5.885, 7.51], [8.142, 3.76, 7.388], [2.794, 3.078, 8.758], [0.669, 2.11, 12.68], [2.236, 4.617, 11.333], [6.208, 7.969, 15.91], [8.94, 2.442, 6.787], [2.239, 0.499, 6.072], [9.228, 8.556, 6.73], [8.087, 7.658, 5.96], [5.133, 6.892, 8.353], [8.111, 5.044, 6.363], [3.501, 2.99, 5.924], [4.367, 2.756, 8.957], [4.866, 2.257, 6.414], [0.026, 5.674, 18.328], [2.849, 6.98, 5.567], [6.382, 4.45, 10.476], [3.508, 9.333, 8.248], [3.264, 0.193, 7.354], [6.653, 6.576, 7.904], [2.259, 8.384, 7.785], [9.102, 7.852, 10.814], [1.522, 6.038, 11.596], [1.378, 3.565, 12.309], [4.535, 9.938, 11.212], [0.204, 7.961, 6.272], [2.197, 4.203, 9.744], [7.679, 2.223, 10.5], [5.89, 6.197, 12.341], [5.181, 8.622, 11.894], [3.433, 0.014, 14.98], [8.663, 4.085, 8.899], [6.996, 0.841, 10.008], [3.672, 9.67, 9.833], [8.848, 4.472, 11.473], [5.242, 5.427, 11.067], [1.916, 1.685, 9.254], [9.86, 1.973, 13.678], [9.102, 10.183, 6.477], [2.8, 1.732, 5.142], [9.939, 0.973, 8.706], [10.395, 8.092, 23.432], [6.664, 7.343, 18.876], [4.602, 4.086, 15.593], [6.895, 2.844, 23.434], [1.735, 5.293, 20.285], [1.648, 4.137, 23.806], [3.395, 1.368, 22.044], [3.859, 7.593, 18.687], [10.393, 9.343, 21.848], [3.395, 2.842, 23.432], [5.401, 1.371, 18.401], [10.459, 9.414, 19.741], [7.249, 2.408, 18.742], [8.776, 6.773, 18.024], [8.645, 1.698, 23.858], [3.395, 6.619, 22.046], [6.896, 6.618, 22.046], [8.643, 9.387, 23.806], [8.645, 5.506, 22.333], [8.681, 0.07, 20.19], [10.396, 6.621, 22.042], [1.644, 1.696, 23.856], [1.573, 1.533, 18.275], [7.771, 8.058, 16.451], [10.04, 2.605, 18.655], [0.05, 4.228, 19.739], [3.395, 8.092, 23.433], [5.145, 1.696, 23.858], [1.698, 0.069, 20.199], [1.668, 9.172, 13.489], [10.394, 1.37, 22.046], [1.694, 2.842, 19.814], [5.583, 6.554, 16.475], [5.146, 6.946, 23.858], [2.892, 3.917, 16.508], [6.894, 9.342, 21.85], [10.394, 4.093, 21.852], [5.138, 10.204, 20.001], [7.078, 9.158, 19.698], [8.732, 1.199, 18.028], [6.896, 8.091, 23.433], [2.473, 8.102, 16.281], [0.007, 0.087, 18.109], [5.141, 4.137, 23.807], [8.642, 4.138, 23.808], [3.194, 5.197, 18.097], [6.895, 1.369, 22.046], [3.206, 10.41, 17.948], [8.647, 6.946, 23.858], [5.145, 0.256, 22.333], [1.446, 8.149, 19.26], [5.123, 2.718, 20.03], [3.395, 4.093, 21.848], [3.422, 3.944, 19.752], [6.711, 4.043, 19.737], [1.644, 0.257, 22.331], [5.069, 5.404, 20.2], [5.145, 5.507, 22.334], [5.144, 9.386, 23.806], [8.644, 0.258, 22.333], [6.895, 4.091, 21.85], [5.263, 9.113, 16.474], [3.262, 9.216, 19.653], [1.643, 9.387, 23.804], [8.939, 1.6, 16.126], [8.571, 5.022, 20.051], [3.395, 9.341, 21.849], [10.395, 2.842, 23.434], [1.777, 6.766, 17.706], [1.644, 5.507, 22.334], [1.644, 6.946, 23.858], [8.051, 5.264, 16.861], [1.964, 7.236, 14.257], [9.265, 8.23, 15.458], [1.717, 5.474, 16.05], [6.138, 4.835, 16.255], [3.547, 2.561, 18.114], [9.825, 6.32, 12.002], [10.222, 7.69, 16.906], [7.455, 0.964, 14.074], [5.796, 2.171, 14.504], [6.375, 7.948, 14.276], [1.795, 1.364, 13.536], [7.082, 4.005, 14.922], [3.582, 9.513, 16.383], [3.959, 7.236, 13.837], [8.934, 8.098, 19.57], [9.449, 9.844, 14.797], [9.14, 4.598, 15.212], [5.173, 6.384, 18.46], [1.494, 2.488, 16.578], [5.87, 4.702, 18.032]]}, "structure_after_r2SCAN": {"cell_angstrom": [10.5, 10.5, 29.0], "elements": "O O Si O O O O O O O Si O O O Si Si O O Si Si O O Si Si O O Si O Si Si O Si Si Si Si Si O Si Si O Si O Si O O O O O Si O O O O O O Si O O O O O O O Si O O Si O O O O O Hf O O Hf O O O O O Hf Hf Hf O Hf O O O O Hf O O O Hf O O Hf Hf O O O O O O O Hf O O O Hf Hf Hf O O O O O O O O Hf O O O Hf Hf Hf O Hf O Hf O O Hf O O O O Hf Hf Hf O O Bi Al O Al O Bi O O Bi O O O Al O O O Bi Al O O", "tags": "01011101001011010000100101111100011100000000010100001111011111011111100021121221221111222221221111221121121221112112212122112112122221121122122111111111111111111111", "positions_angstrom": [[8.918, 8.432, 8.32], [3.583, 0.426, 12.13], [9.775, 1.052, 7.087], [8.103, 10.164, 10.048], [0.354, 9.727, 9.984], [5.804, 0.476, 10.95], [4.837, 8.443, 7.918], [9.482, 6.925, 14.254], [6.283, 1.078, 8.534], [0.777, 1.049, 6.499], [5.371, 7.625, 13.006], [5.702, 6.305, 5.49], [7.251, 10.745, 17.96], [4.879, 6.547, 9.898], [7.134, 6.383, 6.362], [2.705, 10.768, 13.485], [3.78, 4.45, 5.235], [2.109, 9.531, 5.374], [1.842, 8.138, 6.216], [5.511, 2.351, 7.888], [5.858, 2.01, 16.315], [2.535, 3.349, 7.189], [4.111, 5.93, 5.886], [7.918, 3.838, 10.345], [6.579, 3.515, 7.666], [0.312, 1.51, 11.236], [0.628, 0.865, 9.795], [3.928, 4.724, 11.595], [9.029, 1.134, 14.456], [9.306, 9.095, 9.774], [4.159, 5.885, 7.51], [8.142, 3.76, 7.388], [2.794, 3.078, 8.758], [0.709, 2.301, 12.579], [2.314, 4.752, 11.25], [6.377, 8.24, 15.7], [8.94, 2.442, 6.787], [2.239, 0.499, 6.072], [9.228, 8.556, 6.73], [8.087, 7.658, 5.96], [5.133, 6.892, 8.353], [8.111, 5.044, 6.363], [3.501, 2.99, 5.924], [4.367, 2.756, 8.957], [4.866, 2.257, 6.414], [0.224, 6.001, 18.089], [2.849, 6.98, 5.567], [6.402, 4.458, 10.468], [3.508, 9.333, 8.248], [3.264, 0.193, 7.354], [6.653, 6.576, 7.904], [2.259, 8.384, 7.785], [9.13, 7.905, 10.838], [1.685, 6.213, 11.483], [1.368, 3.759, 12.196], [4.508, 10.055, 11.154], [0.204, 7.961, 6.272], [2.241, 4.265, 9.692], [7.705, 2.232, 10.491], [5.952, 6.298, 12.272], [5.002, 8.696, 11.864], [3.642, 0.332, 14.793], [8.663, 4.085, 8.899], [7.031, 0.855, 9.986], [3.645, 9.729, 9.807], [8.852, 4.481, 11.482], [5.29, 5.465, 11.045], [1.924, 1.707, 9.238], [9.886, 2.246, 13.538], [9.102, 10.183, 6.477], [2.8, 1.732, 5.142], [9.939, 0.973, 8.706], [10.619, 8.466, 23.184], [6.888, 7.657, 18.652], [4.779, 4.384, 15.354], [7.118, 3.218, 23.186], [1.952, 5.662, 20.034], [1.872, 4.511, 23.558], [3.619, 1.743, 21.796], [4.107, 7.94, 18.502], [10.617, 9.717, 21.6], [3.619, 3.217, 23.184], [5.602, 1.716, 18.191], [10.683, 9.758, 19.492], [7.452, 2.747, 18.51], [8.961, 7.085, 17.785], [8.869, 2.072, 23.61], [3.619, 6.994, 21.798], [7.12, 6.993, 21.798], [8.867, 9.761, 23.558], [8.869, 5.88, 22.085], [8.901, 0.429, 19.94], [10.62, 6.995, 21.794], [1.868, 2.07, 23.608], [1.782, 1.873, 18.056], [7.944, 8.317, 16.212], [10.246, 2.945, 18.436], [0.267, 4.574, 19.498], [3.619, 8.467, 23.185], [5.368, 2.071, 23.61], [1.91, 0.43, 19.962], [1.825, 9.435, 13.396], [10.618, 1.744, 21.798], [1.91, 3.208, 19.579], [5.77, 6.836, 16.297], [5.369, 7.321, 23.61], [3.085, 4.248, 16.288], [7.118, 9.716, 21.602], [10.618, 4.468, 21.604], [5.355, 10.568, 19.777], [7.295, 9.488, 19.454], [8.934, 1.523, 17.84], [7.12, 8.466, 23.185], [2.65, 8.413, 16.101], [0.227, 0.427, 17.874], [5.364, 4.511, 23.559], [8.865, 4.513, 23.56], [3.388, 5.541, 17.861], [7.119, 1.744, 21.798], [3.416, 10.736, 17.724], [8.871, 7.32, 23.61], [5.369, 0.63, 22.085], [1.666, 8.501, 19.028], [5.348, 3.074, 19.824], [3.618, 4.467, 21.6], [3.648, 4.295, 19.51], [6.933, 4.386, 19.494], [1.867, 0.631, 22.083], [5.293, 5.766, 19.966], [5.368, 5.881, 22.086], [5.368, 9.761, 23.558], [8.867, 0.632, 22.085], [7.118, 4.466, 21.602], [5.449, 9.397, 16.257], [3.482, 9.563, 19.418], [1.867, 9.761, 23.556], [9.051, 1.866, 15.931], [8.787, 5.383, 19.816], [3.619, 9.715, 21.601], [10.619, 3.217, 23.186], [1.962, 7.09, 17.501], [1.868, 5.881, 22.086], [1.867, 7.32, 23.61], [8.226, 5.528, 16.68], [2.066, 7.468, 14.093], [9.423, 8.481, 15.202], [1.898, 5.79, 15.83], [6.31, 5.11, 16.046], [3.756, 2.895, 17.908], [9.933, 6.328, 11.886], [10.399, 7.989, 16.649], [7.516, 1.161, 13.914], [5.909, 2.439, 14.287], [6.49, 8.153, 14.072], [1.83, 1.617, 13.495], [7.247, 4.251, 14.737], [3.771, 9.808, 16.178], [4.082, 7.25, 13.878], [9.151, 8.458, 19.297], [9.564, 10.103, 14.574], [9.289, 4.794, 15.033], [5.386, 6.709, 18.236], [1.692, 2.823, 16.37], [6.015, 4.985, 17.817]]}, "run_times": ["melt and quench of 2 cells with the learned potential PET-MAD, 64 runs (164 atoms): 3,528 to 5,524 s each on 4 vCPUs (AMD EPYC).", "r²SCAN relaxation, 128 runs (164 atoms): 132 to 892 s each on 16 vCPUs (AMD EPYC, Intel Xeon).", "HSE06 single point, 4 runs (164 atoms): 434 to 742 s each on 16 vCPUs (AMD EPYC, Intel Xeon)."]}